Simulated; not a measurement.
{"material": "Sb(0001) on PbF₂(111) (fluorite structure)", "family": "metal films on oxides and halides", "design": {"metal": "Sb(0001)", "substrate": "PbF2(111)"}, "interface": "Sb(0001) on PbF₂(111) (fluorite structure)", "metal_structure": "α-arsenic", "model": "A clean film on a clean face, at 0 K. It is strained to a common cell with at least six of its atoms to a layer, and never to a smaller one or a multiple of that, even where the two lattices match, so it usually meets the face at many different sites. The work of adhesion is the work to part them, or twice the metal's surface energy if that is less. The contact angle follows from it by the Young–Dupré equation.", "method": "r²SCAN+rVV10 with PAW, in the DFT code. The learned potential PET-MAD searched for the face's reconstruction and the film's placing, and DFT relaxed the lowest that it found, with the ceramic's lower half held and the film's outer layers rigid. There is no dipole correction. The metal's surface energy is for the film's own strain, by r²SCAN+rVV10, with its own PAW datasets and a smooth cutoff centred on 300 eV. The crystal was strained in the plane as the film is, and its planes' spacing was relaxed. A slab of eight such planes, with one cell in the plane and so no room to reconstruct, was relaxed, and counted from that crystal. With no strain that method gives 0.29 J/m², against 0.30 at 450 eV in the DFT code. Each material's crystal and the ceramic's surface energy were calculated once beforehand, and aren't among this design's timed runs. The crystals are from the DFT code, and a surface energy whose method isn't given above is from the DFT code.", "check_against_measurements": {"summary": "The work of adhesion was compared with published wetting, mostly read at second hand (Harding 1970, Ogino 1973, Li 1992, Gladkikh 2015, and others). Nearly all is of liquid drops, whose works were divided by 0.78, the median ratio of the liquids' measured tensions to the calculated surface energies. On 46 pairs, changes were 0.73 J/m² off, against 0.84 for predicting none, but changes of substrate alone were no better than predicting none, and Fe, Co and Ni on silica came out about 1 J/m² too low. So the least change is supported only for a change of metal. A single contact angle, fitted to all pairs, does better, at 0.60. Pairs that reacted in the laboratory were left out, though some are allowed here, such as Ti on MgO. The angle was not scored, and the height and the barrier are unchecked. Three pairs that were found later, on Y₂O₃ and BaTiO₃, were missed by 0.4 to 0.6 J/m², and leave those figures nearly as they are. Only 16 of the listed crystals were compared, so the rest are unchecked, as are films of Sb, Bi and compounds.", "properties": {"work of adhesion": {"bar": "missed, with an error in a change of 0.73 J/m² where at most 0.45 was allowed, and 73% of signs right where 80% were needed", "least_change_taken_as_resolved": "0.8 J/m²"}}, "failed": {"a work of adhesion's change between two substrates": "an error in a change of 0.68 J/m², against a bar of 0.45 and 0.60 for predicting no change"}}, "warnings": ["There is no spin–orbit coupling, which weakens the bonds of metallic bismuth, and lowers the conduction edge of a compound of lead or bismuth."], "caution": "Some of these results are doubtful; see the notes after them.", "work_of_adhesion_J_per_m2": 0.26, "work_to_part_J_per_m2": 0.26, "work_to_part_before_sides_relax_J_per_m2": 0.27, "work_to_part_by_PET_MAD_J_per_m2": 0.12, "given_back_as_sides_relax_J_per_m2": {"film": 0.0, "ceramic": 0.01}, "contact_angle_degrees": 81, "metal_surface_energy_J_per_m2": 0.23, "ceramic_surface_energy_mean_of_both_faces_J_per_m2": 0.38, "first_layer_above_highest_ceramic_atom_angstrom": 2.82, "first_layer_to_nearest_ceramic_atom": {"Sb–F": {"least_angstrom": 3.21, "mean_angstrom": 3.32, "film_atoms": 7, "film_atoms_near_the_least": 7, "near_means_within_angstrom": 0.35}, "Sb–Pb": {"least_angstrom": 3.61, "mean_angstrom": 3.9, "film_atoms": 7, "film_atoms_near_the_least": 4, "near_means_within_angstrom": 0.35}}, "in_the_top_angstrom_of_a_cell_of_the_bare_face": "1 F and 1 Pb", "area_angstrom2": 105.2, "film_principal_strains": [-0.0375, -0.0375], "angle_as_laid_between_film_shortest_in_plane_bond_and_face_shortest_repeat_degrees": 21.8, "k_mesh": [3, 3, 1], "electron_barrier_with_HSE06_edges_eV": 2.11, "ceramic_HSE06_gap_on_its_mesh_eV": 5.74, "barrier_range_over_the_middle_atoms_eV": 0.26, "barrier_definition": "The bulk's HSE06 conduction edge, lined up on the electrostatic potential at the slab's middle atoms, less the slab's r²SCAN+rVV10 Fermi level. The range is the span of those atoms' line-ups. That span is between single sites of a thin, relaxed slab, and isn't the mean's error. In 173 test designs the innermost atoms alone moved the mean by at most about 0.25 eV.", "crystals": ["PbF₂ is indexed in Fm-3m, with a = 5.891 Å, as DFT relaxed it. It started from the Crystallography Open Database's entry 9014557, which PET-MAD relaxed first.", "Sb is indexed in R-3m, with a = 4.328 Å, c = 11.344 Å, as DFT relaxed it. It started from the Crystallography Open Database's entry 9009655, which PET-MAD relaxed first."], "structure_relaxed_by_PET_MAD": {"cell_angstrom": [[-10.413, 3.607, 0.0], [-8.331, -7.215, 0.0], [0.0, 0.0, 31.794]], "elements": ["F", "F", "F", "F", "F", "F", "F", "Pb", "Pb", "Pb", "Pb", "Pb", "Pb", "Pb", "F", "F", "F", "F", "F", "F", "F", "F", "F", "F", "F", "F", "F", "F", "Pb", "Pb", "Pb", "Pb", "Pb", "Pb", "Pb", "F", "F", "F", "F", "F", "F", "F", "F", "F", "F", "F", "F", "F", "F", "Pb", "Pb", "Pb", "Pb", "Pb", "Pb", "Pb", "F", "F", "F", "F", "F", "F", "F", "Sb", "Sb", "Sb", "Sb", "Sb", "Sb", "Sb", "Sb", "Sb", "Sb", "Sb", "Sb", "Sb", "Sb", "Sb", "Sb", "Sb", "Sb", "Sb", "Sb", "Sb", "Sb", "Sb", "Sb", "Sb", "Sb", "Sb", "Sb", "Sb", "Sb", "Sb", "Sb", "Sb", "Sb", "Sb", "Sb", "Sb", "Sb", "Sb", "Sb", "Sb", "Sb"], "positions_angstrom": [[-10.415, -1.204, 5.5], [-8.332, 2.404, 5.5], [-6.25, -1.204, 5.5], [-12.498, -4.811, 5.5], [-2.084, -1.204, 5.5], [-8.332, -4.811, 5.5], [-14.58, -1.204, 5.5], [-12.5, -2.408, 6.155], [-10.418, 1.2, 6.155], [-8.335, -2.408, 6.155], [-6.252, 1.2, 6.155], [-4.17, -2.408, 6.155], [-10.418, -6.015, 6.155], [-16.666, -2.408, 6.155], [-14.58, -3.608, 7.05], [-12.497, -0.001, 7.05], [-10.415, -3.608, 7.05], [-8.332, -0.001, 7.05], [-6.249, -3.608, 7.05], [-4.167, -0.001, 7.05], [-10.415, 3.606, 7.05], [-12.498, -2.406, 8.611], [-10.415, 1.201, 8.611], [-8.333, -2.406, 8.611], [-6.25, 1.201, 8.611], [-4.167, -2.406, 8.611], [-10.416, -6.014, 8.611], [-16.664, -2.406, 8.611], [-14.579, -3.607, 9.525], [-12.496, -0.0, 9.525], [-10.413, -3.607, 9.525], [-8.331, -0.0, 9.525], [-6.248, -3.607, 9.525], [-4.165, -0.0, 9.525], [0.0, 0.0, 9.525], [-10.42, -1.202, 10.458], [-8.328, 2.403, 10.458], [-6.242, -1.199, 10.416], [-12.492, -4.806, 10.458], [-2.078, -1.201, 10.461], [-8.333, -4.807, 10.435], [-14.572, -1.211, 10.443], [-14.569, -3.61, 12.051], [-12.518, 0.008, 12.052], [-10.402, -3.61, 12.052], [-8.318, -0.024, 12.045], [-6.238, -3.603, 12.048], [-4.168, 0.011, 12.051], [-10.398, 3.631, 12.05], [-10.404, -1.219, 12.932], [-8.321, 2.414, 12.929], [-6.254, -1.204, 12.942], [-12.498, -4.814, 12.943], [-2.09, -1.206, 12.927], [-8.329, -4.811, 12.942], [-14.569, -1.2, 12.944], [-12.504, -2.406, 13.698], [-10.415, 1.203, 13.557], [-8.333, -2.405, 13.736], [-6.237, 1.189, 13.72], [-4.16, -2.384, 13.71], [-10.39, -5.98, 13.694], [-16.635, -2.424, 13.712], [-2.954, 0.36, 16.724], [-6.81, -1.183, 16.725], [-10.688, -2.737, 16.717], [-14.541, -4.282, 16.715], [-10.088, 1.389, 16.743], [-13.953, -0.173, 16.719], [-7.423, -5.318, 16.713], [-5.329, 0.705, 18.318], [-9.191, -0.856, 18.316], [-13.058, -2.396, 18.319], [-16.921, -3.93, 18.317], [-12.478, 1.728, 18.318], [-5.925, -3.429, 18.297], [-9.792, -4.968, 18.313], [-0.563, 0.016, 21.002], [-4.431, -1.53, 21.002], [-8.299, -3.076, 21.002], [-12.166, -4.622, 21.002], [-7.704, 1.046, 21.002], [-11.572, -0.5, 21.002], [-15.439, -2.046, 21.002], [-2.943, 0.359, 22.512], [-6.811, -1.187, 22.512], [-10.679, -2.733, 22.512], [-14.547, -4.279, 22.512], [-10.084, 1.39, 22.512], [-13.952, -0.156, 22.512], [-7.406, -5.309, 22.512], [-5.323, 0.703, 24.784], [-9.191, -0.843, 24.784], [-13.059, -2.389, 24.784], [-16.927, -3.935, 24.784], [-12.464, 1.734, 24.784], [-5.918, -3.42, 24.784], [-9.786, -4.966, 24.784], [-0.563, 0.016, 26.294], [-4.431, -1.53, 26.294], [-8.299, -3.076, 26.294], [-12.166, -4.622, 26.294], [-7.704, 1.046, 26.294], [-11.572, -0.5, 26.294], [-15.439, -2.046, 26.294]]}, "structure_relaxed_by_DFT": {"cell_angstrom": [[-10.413, 3.607, 0.0], [-8.331, -7.215, 0.0], [0.0, 0.0, 31.794]], "elements": ["F", "F", "F", "F", "F", "F", "F", "Pb", "Pb", "Pb", "Pb", "Pb", "Pb", "Pb", "F", "F", "F", "F", "F", "F", "F", "F", "F", "F", "F", "F", "F", "F", "Pb", "Pb", "Pb", "Pb", "Pb", "Pb", "Pb", "F", "F", "F", "F", "F", "F", "F", "F", "F", "F", "F", "F", "F", "F", "Pb", "Pb", "Pb", "Pb", "Pb", "Pb", "Pb", "F", "F", "F", "F", "F", "F", "F", "Sb", "Sb", "Sb", "Sb", "Sb", "Sb", "Sb", "Sb", "Sb", "Sb", "Sb", "Sb", "Sb", "Sb", "Sb", "Sb", "Sb", "Sb", "Sb", "Sb", "Sb", "Sb", "Sb", "Sb", "Sb", "Sb", "Sb", "Sb", "Sb", "Sb", "Sb", "Sb", "Sb", "Sb", "Sb", "Sb", "Sb", "Sb", "Sb", "Sb", "Sb", "Sb"], "positions_angstrom": [[-10.415, -1.204, 5.5], [-8.332, 2.404, 5.5], [-6.25, -1.204, 5.5], [-12.498, -4.811, 5.5], [-2.084, -1.204, 5.5], [-8.332, -4.811, 5.5], [-14.58, -1.204, 5.5], [-12.5, -2.408, 6.155], [-10.418, 1.2, 6.155], [-8.335, -2.408, 6.155], [-6.252, 1.2, 6.155], [-4.17, -2.408, 6.155], [-10.418, -6.015, 6.155], [-16.666, -2.408, 6.155], [-14.58, -3.608, 7.05], [-12.497, -0.001, 7.05], [-10.415, -3.608, 7.05], [-8.332, -0.001, 7.05], [-6.249, -3.608, 7.05], [-4.167, -0.001, 7.05], [-10.415, 3.606, 7.05], [-12.498, -2.406, 8.611], [-10.415, 1.201, 8.611], [-8.333, -2.406, 8.611], [-6.25, 1.201, 8.611], [-4.167, -2.406, 8.611], [-10.416, -6.014, 8.611], [-16.664, -2.406, 8.611], [-14.579, -3.607, 9.525], [-12.496, 0.0, 9.525], [-10.413, -3.607, 9.525], [-8.331, 0.0, 9.525], [-6.248, -3.607, 9.525], [-4.165, 0.0, 9.525], [0.0, 0.0, 9.525], [-10.428, -1.201, 10.44], [-8.327, 2.401, 10.45], [-6.241, -1.195, 10.368], [-12.494, -4.805, 10.451], [-2.079, -1.199, 10.45], [-8.342, -4.808, 10.398], [-14.576, -1.222, 10.409], [-14.57, -3.633, 12.015], [-12.566, 0.006, 12.011], [-10.408, -3.584, 12.012], [-8.318, -0.051, 12.007], [-6.241, -3.604, 12.003], [-4.157, 0.014, 12.01], [-10.378, 3.642, 12.011], [-10.403, -1.231, 12.895], [-8.321, 2.412, 12.89], [-6.257, -1.203, 12.9], [-12.507, -4.807, 12.908], [-2.104, -1.196, 12.886], [-8.318, -4.808, 12.895], [-14.567, -1.193, 12.904], [-12.536, -2.401, 13.571], [-10.439, 1.193, 13.323], [-8.345, -2.405, 13.652], [-6.229, 1.161, 13.587], [-4.179, -2.36, 13.617], [-10.364, -5.961, 13.516], [-16.625, -2.448, 13.572], [-2.973, 0.345, 16.481], [-6.811, -1.17, 16.469], [-10.694, -2.754, 16.466], [-14.542, -4.26, 16.464], [-10.079, 1.397, 16.502], [-13.927, -0.194, 16.471], [-7.446, -5.317, 16.477], [-5.346, 0.713, 18.055], [-9.195, -0.866, 18.043], [-13.053, -2.403, 18.071], [-16.918, -3.921, 18.059], [-12.479, 1.724, 18.059], [-5.918, -3.423, 18.012], [-9.81, -4.979, 18.06], [-0.569, 0.011, 20.57], [-4.437, -1.535, 20.57], [-8.305, -3.081, 20.57], [-12.172, -4.627, 20.57], [-7.71, 1.042, 20.57], [-11.578, -0.504, 20.57], [-15.445, -2.05, 20.57], [-2.949, 0.354, 22.081], [-6.817, -1.192, 22.081], [-10.685, -2.738, 22.081], [-14.553, -4.284, 22.081], [-10.09, 1.385, 22.081], [-13.958, -0.161, 22.081], [-7.412, -5.314, 22.081], [-5.329, 0.698, 24.352], [-9.197, -0.848, 24.352], [-13.065, -2.394, 24.352], [-16.933, -3.94, 24.352], [-12.47, 1.729, 24.352], [-5.924, -3.425, 24.352], [-9.792, -4.971, 24.352], [-0.569, 0.011, 25.862], [-4.437, -1.535, 25.862], [-8.305, -3.081, 25.862], [-12.172, -4.627, 25.862], [-7.71, 1.042, 25.862], [-11.578, -0.504, 25.862], [-15.445, -2.05, 25.862]]}, "notes_on_the_results": {"warnings": ["To fit the cell, the film's area is reduced by over 5%. The metal's surface energy is that strained film's. The comparison with measurements used unstrained ones, so it doesn't test this one.", "The work to part, the contact angle and any cap on the work of adhesion are the strained film's too. A thick film or a drop would shed the strain, and its values would need a less strained cell."]}, "run_times": ["search of a film's placings with PET-MAD (105 atoms): 63 s on 16 vCPUs (AMD EPYC).", "r²SCAN+rVV10 relaxation of a slab, 5 runs (42 to 105 atoms): 21 to 190 s each on 16 vCPUs (AMD EPYC).", "r²SCAN+rVV10 relaxation of a joined cell (105 atoms): 948 s on 16 vCPUs (Intel Xeon).", "r²SCAN+rVV10 relaxation of a bare slab, 2 runs (63 atoms): 110 to 245 s each on 16 vCPUs (AMD EPYC, Intel Xeon).", "r²SCAN+rVV10 relaxation of a bare film in the DFT code, 2 runs (42 atoms): 262 to 371 s each on 16 vCPUs (Intel Xeon).", "r²SCAN+rVV10 single point of a crystal (3 atoms): 6 s on 16 vCPUs (Intel Xeon).", "HSE06 single point of a crystal (3 atoms): 10 s on 16 vCPUs (Intel Xeon).", "r²SCAN+rVV10 single point of a joined cell (105 atoms): 316 s on 16 vCPUs (Intel Xeon).", "r²SCAN+rVV10 relaxation of a metal's crystal and slab, 2 runs (2 to 8 atoms): 24 to 34 s each on 16 vCPUs (AMD EPYC, Intel Xeon)."]}